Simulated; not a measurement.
{"formula": "AgCu2F6", "space_group": "P2_1/c", "property": "dielectric response", "method": {"name": "r²SCAN finite displacements for the vibrations and the Born charges, by forces and Berry phases, and HSE06 perturbation theory for the electronic permittivity, at 0 K, in its magnetic order", "program": "dft", "known_error": "In our tests of this method on magnetic insulators in which HSE06 gave a value, most of them with a U, the electronic permittivity was typically 5% from the measured one (12 crystals, whose mean errors reached 10%), and the static one typically 7% (15, many measured at room temperature, whose mean errors reached 21%), but no tested crystal had a moment on a 4d or 5d metal."}, "notes": ["Perturbation theory here doesn't take r²SCAN with spin, so the electronic permittivity is HSE06's, on the same structure.", "The indices and the reflectance, at normal incidence, hold well below the gap and above the vibrations, and the polarisability is by Clausius and Mossotti's relation. A single permittivity is a mean over directions, and the single index and the reflectance follow from the mean electronic permittivity. The principal indices are listed lowest first, and the birefringence is their spread.", "Tensors have x along a and y in the plane of a and b, and a Born tensor is that of the atom at its site's listed position, with a row for each direction of the field. An element's sites are numbered in the structure's order.", "The listed frequencies are harmonic, at Γ and transverse, with each degenerate set given once. Stability away from Γ wasn't calculated.", "The remaining notes are on the crystal's structure and ground state.", "r²SCAN can choose the wrong magnetic order, or give one to a crystal that really has none."], "caution": "Some of these results are doubtful; see the notes after them.", "values": {"static_permittivity": 5.69, "electronic_permittivity": 2.85, "ionic_permittivity": 2.84, "refractive_index": 1.69, "principal_refractive_indices": [1.566, 1.72, 1.773], "birefringence": 0.207, "reflectance_below_the_gap": 0.066, "electronic_polarisability_Å3_per_formula_unit": 10.3, "static_permittivity_tensor": [[5.61, 0, 0.11], [0, 5.86, 0], [0.11, 0, 5.61]], "electronic_permittivity_tensor": [[2.85, 0, -0.34], [0, 2.96, 0], [-0.34, 0, 2.74]], "born_charges_e": [{"site": "Ag", "mean": 2.21, "tensor": [[2.21, -0.46, -0.66], [-0.48, 2.4, -0.05], [-0.37, -0.07, 2.01]]}, {"site": "Cu", "mean": 2.18, "tensor": [[2.21, -0.26, -0.57], [-0.23, 2.29, -0.49], [-0.29, 0.02, 2.04]]}, {"site": "F1", "mean": -1.08, "tensor": [[-1.03, -0.56, 0.29], [-0.57, -1.06, 0.23], [0.06, 0.15, -1.14]]}, {"site": "F2", "mean": -1.07, "tensor": [[-1.12, 0.66, 0.33], [0.7, -1.29, -0.55], [0.19, -0.22, -0.8]]}, {"site": "F3", "mean": -1.13, "tensor": [[-1.16, -0.66, 0.28], [-0.55, -1.13, 0.16], [0.23, 0.29, -1.1]]}], "infrared_active_frequencies_cm-1": [67, 71, 102, 109, 122, 124, 141, 142, 161, 178, 182, 205, 217, 222, 234, 277, 284, 309, 310, 344, 349, 395, 449, 477, 486, 494, 513], "permittivity_that_each_adds": [0.0, 0.0, 0.01, 0.23, 0.01, 0.02, 0.46, 0.0, 0.03, 0.36, 0.0, 0.21, 0.02, 0.05, 0.14, 0.0, 0.01, 0.0, 0.03, 0.26, 0.07, 0.04, 0.01, 0.41, 0.06, 0.31, 0.09], "other_optical_frequencies_cm-1": [57, 76, 77, 122, 122, 126, 171, 182, 193, 199, 209, 222, 243, 267, 280, 302, 334, 360, 361, 423, 470, 489, 495, 526], "highest_polar_longitudinal_frequency_cm-1": 598}, "structure": {"cell": {"a": 4.755, "b": 4.683, "c": 10.713, "beta": 108.1}, "sites": [["Ag", "2a", 0, 0, 0], ["Cu", "4e", 0.3371, 0.0031, 0.3306], ["F", "4e", 0.0591, 0.2106, 0.8346], ["F", "4e", 0.2869, 0.6756, 0.9823], ["F", "4e", 0.4147, 0.198, 0.1885]], "relaxed_in": "r²SCAN", "starting_structure": "a calculated one from the Alexandria database"}, "ground_state": {"method": "r²SCAN", "program": "dft", "energy_above_hull_meV_per_atom": 15, "magnetic_order": "antiferromagnetic"}, "notes_on_the_results": {"notes": ["Of the 2.84 that the ions add to the mean permittivity, 0.46 comes from the vibration at 141 cm⁻¹ (kinetic energy 52% F, 36% Cu and 13% Ag), 0.41 from that at 477 cm⁻¹ (82% F and 13% Cu) and 0.36 from that at 178 cm⁻¹ (65% F and 26% Cu). The lowest vibration that adds 0.1 or more is at 109 cm⁻¹ (39% Cu, 34% F and 27% Ag), and adds 0.23. The polar vibrations' mean frequency, weighted by what each adds and taken over inverse squares, is 197 cm⁻¹.", "The lowest optical vibration's kinetic energy is 97% F, and the highest one's 84% F and 16% Cu.", "Where the gap without exact exchange is narrow or closed, as it is here, HSE06's electronic permittivity can be far off.", "Whether it has a gap depends on its magnetic state, since it is a metal in at least one other that was tried.", "The structure's symmetry forbids piezoelectricity.", "For comparison, the crystal was relaxed again and calculated wholly in PBEsol, with a U of 5 eV on Ag and 7 eV on Cu. Its volume there is 0.2% smaller. Its gap on the k-mesh is then 1.77 eV. That gives a mean electronic permittivity of 3.43 and a static one of 6.79, with the lowest vibration at 60 cm⁻¹. That relaxation, and any run in PBEsol with phonons or Berry phases, count in this record's times, but not in its values.", "The remaining notes are on the crystal's structure and ground state.", "The crystal's relaxation began in space group P4_2/mnm with 18 atoms in the primitive cell, and didn't keep that symmetry.", "Against the structure on which the magnetic orders were first compared, the lowest one's relaxation strains the crystal by up to 7.1% and shifts atoms by up to 0.19 Å.", "Without a U, the gap in r²SCAN of a compound with moments on an open d shell can be several times too narrow."]}, "run_times": {"this_property": ["r²SCAN finite-difference Γ-point phonons with their ground state (36 atoms, 80 k-points, spin-polarised): 46 min on 16 vCPUs (Intel Xeon).", "r²SCAN single point with Berry-phase polarisation, 28 runs (36 atoms, 128 k-points, spin-polarised): 77 s to 6.5 min each on 16 vCPUs (Intel Xeon), summing to 1.9 h.", "HSE06 single point (36 atoms, 24 k-points, spin-polarised): 2.8 min on 16 vCPUs (Intel Xeon).", "HSE06 DFPT permittivity and Born charges with their ground state (36 atoms, 24 k-points, further k-points of its own for the field's response, spin-polarised): 18 min on 32 vCPUs (Intel Xeon).", "PBEsol+U single point, 2 runs (36 atoms, 24 k-points, spin-polarised): 52 s to 1.8 min each on 4 vCPUs (Intel Xeon).", "PBEsol+U search for the lowest filling of the orbitals (36 atoms, 9 k-points, spin-polarised, light settings): 64 s on 4 vCPUs (Intel Xeon).", "PBEsol+U relaxation, 2 runs (36 atoms, spin-polarised): 13 s (80 k-points, 2 steps) and 46 s (24 k-points, 8 steps) on 16 vCPUs.", "PBEsol+U single point with band energies, 2 runs (36 atoms, 80 k-points, spin-polarised): 65 s (bands at 58 k-points) and 72 s (bands at 27 k-points) on 16 vCPUs (Intel Xeon).", "PBEsol+U DFPT Γ-point phonons, permittivity and Born charges with their ground state (36 atoms, 36 k-points, further k-points of its own for the field's response, spin-polarised): 15 min on 16 vCPUs (Intel Xeon).", "Together these used 58 vCPU-hours."]}}